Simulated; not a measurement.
{"formula": "MgNi2Ge", "space_group": "P6_3/mmc", "property": "electric field gradients and quadrupole couplings", "method": {"name": "r²SCAN", "program": "our DFT code", "known_error": "In our tests on 74 crystals, 83 quadrupole couplings of various elements lay typically 10% from the measured ones, and within 25% four times in five, though small ones can be far off."}, "notes": ["The gradients are for atoms at rest. Vzz is the tensor's principal value of largest size. A coupling is the size of eQVzz/h, for the isotope's tabulated quadrupole moment Q (Stone, IAEA, INDC(NDS)-0833, 2021).", "The gradient at Ni is less sure than the known error says. In our repeats of gradients over 0.3 × 10²¹ V/m² that passed our other checks, our DFT code's and VASP's sizes differed by over a quarter at 17 of 48 sites of Ni and 12 of 44 of Ir, against 4% of all others."], "caution": "Some of these results are doubtful; see the notes after them.", "structure": {"cell": {"a": 3.973, "c": 8.04}, "sites": [["Mg", "2c", "1/3", "2/3", 0.25], ["Ni", "4f", "1/3", "2/3", 0.5748], ["Ge", "2a", 0, 0, 0]], "relaxed_in": "r²SCAN", "starting_structure": "a guess, made by putting other elements into another crystal's structure, and relaxing or resizing it with learned potentials"}, "values": {"sites": {"Mg": {"Vzz_1e21_V_per_m2": -0.99, "asymmetry": 0.0, "Vzz_axis": "along c (towards a neighbouring Ni)", "isotope": "25Mg", "quadrupole_coupling_size_MHz": 4.78, "highest_NQR_line_MHz": 1.43}, "Ni": {"Vzz_1e21_V_per_m2": -2.12, "asymmetry": 0.0, "isotope": "61Ni", "quadrupole_coupling_size_MHz": 8.29, "highest_NQR_line_MHz": 4.14}, "Ge": {"Vzz_1e21_V_per_m2": 15.2, "asymmetry": 0.0, "isotope": "73Ge", "quadrupole_coupling_size_MHz": 71.9, "highest_NQR_line_MHz": 12.0}}}, "ground_state": {"method": "r²SCAN", "program": "our DFT code", "energy_above_hull_meV_per_atom": 57, "magnetic_order": "none"}, "notes_on_the_results": {"notes": ["At Ni and Ge, a coarser mesh of k-points may change the gradient by up to a quarter, or by 0.04 × 10²¹ V/m² where it is small."]}, "run_times": {"this_property": ["Our DFT code, r²SCAN single point with electric field gradients (8 atoms, 4,410 k-points): 13 s on 16 vCPUs (AMD EPYC).", "Our DFT code, r²SCAN single point with electric field gradients (8 atoms, 2,048 k-points): 28 s on 4 vCPUs (AMD EPYC).", "Together these used 5.3 vCPU-minutes."]}}